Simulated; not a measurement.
{"formula": "Sc2Ni12As7", "space_group": "P-6", "property": "electric field gradients and quadrupole couplings", "method": {"name": "r²SCAN", "program": "our DFT code", "known_error": "In our tests on 74 crystals, 83 quadrupole couplings of various elements lay typically 10% from the measured ones, and within 25% four times in five, though small ones can be far off."}, "notes": ["The gradients are for atoms at rest. Vzz is the tensor's principal value of largest size. A coupling is the size of eQVzz/h, for the isotope's tabulated quadrupole moment Q (Stone, IAEA, INDC(NDS)-0833, 2021). A site's number counts its element's sites in the structure's order.", "The gradient at Ni1, Ni2, Ni3 and Ni4 is less sure than the known error says. In our repeats of gradients over 0.3 × 10²¹ V/m² that passed our other checks, our DFT code's and VASP's sizes differed by over a quarter at 17 of 48 sites of Ni and 12 of 44 of Ir, against 4% of all others."], "caution": "Some of these results are doubtful; see the notes after them.", "values": {"sites": {"Sc1": {"Vzz_1e21_V_per_m2": -0.31, "asymmetry": 0.0, "isotope": "45Sc", "quadrupole_coupling_size_MHz": 1.65, "highest_NQR_line_MHz": 0.354}, "Sc2": {"Vzz_1e21_V_per_m2": -0.26, "asymmetry": 0.0, "isotope": "45Sc", "quadrupole_coupling_size_MHz": 1.4, "highest_NQR_line_MHz": 0.299}, "Ni1": {"Vzz_1e21_V_per_m2": 2.6, "asymmetry": 0.61, "isotope": "61Ni", "quadrupole_coupling_size_MHz": 10.2, "highest_NQR_line_MHz": 5.4}, "Ni2": {"Vzz_1e21_V_per_m2": 1.98, "asymmetry": 0.28, "isotope": "61Ni", "quadrupole_coupling_size_MHz": 7.74, "highest_NQR_line_MHz": 3.92}, "Ni3": {"Vzz_1e21_V_per_m2": 2.11, "asymmetry": 0.86, "isotope": "61Ni", "quadrupole_coupling_size_MHz": 8.26, "highest_NQR_line_MHz": 4.61}, "Ni4": {"Vzz_1e21_V_per_m2": 1.13, "asymmetry": 0.56, "isotope": "61Ni", "quadrupole_coupling_size_MHz": 4.42, "highest_NQR_line_MHz": 2.32}, "As1": {"Vzz_1e21_V_per_m2": 7.45, "asymmetry": 0.0, "Vzz_axis": "along c", "isotope": "75As", "quadrupole_coupling_size_MHz": 56.0, "highest_NQR_line_MHz": 28.0}, "As2": {"Vzz_1e21_V_per_m2": -5.29, "asymmetry": 0.7, "Vzz_axis": "at right angles to c (towards a neighbouring Ni)", "isotope": "75As", "quadrupole_coupling_size_MHz": 39.8, "highest_NQR_line_MHz": 21.5}, "As3": {"Vzz_1e21_V_per_m2": -2.3, "asymmetry": 0.83, "Vzz_axis": "along c", "isotope": "75As", "quadrupole_coupling_size_MHz": 17.3, "highest_NQR_line_MHz": 9.57}}}, "structure": {"cell": {"a": 9.255, "c": 3.708}, "sites": [["Sc", "1a", 0, 0, 0], ["Sc", "1d", "1/3", "2/3", 0.5], ["Ni", "3j", 0.1042, 0.3921, 0], ["Ni", "3j", 0.3869, 0.2082, 0], ["Ni", "3k", 0.046, 0.7622, 0.5], ["Ni", "3k", 0.5451, 0.117, 0.5], ["As", "1e", "2/3", "1/3", 0], ["As", "3j", 0.0773, 0.6222, 0], ["As", "3k", 0.253, 0.0369, 0.5]], "relaxed_in": "r²SCAN", "starting_structure": "a guess, made by putting other elements into another crystal's structure, and relaxing or resizing it with learned potentials"}, "ground_state": {"method": "r²SCAN", "program": "our DFT code", "energy_above_hull_meV_per_atom": 0, "magnetic_order": "none"}, "notes_on_the_results": {"notes": ["By Löwdin's projections, As1's p orbital along the axis of Vzz holds 1.28 electrons, and the two across it 1.28 each on average; As2's p orbital along the axis of Vzz holds 1.35 electrons, and the two across it 1.32 each on average; As3's p orbital along the axis of Vzz holds 1.36 electrons, and the two across it 1.32 each on average. These counts move charge from anions to cations, so they compare only between sites with like neighbours, and to about 0.03 electron. In our tests an imbalance of under 0.2 electron followed the gradient poorly.", "At Sc1, Sc2, Ni1, Ni2, Ni3 and Ni4, a coarser mesh of k-points may change the gradient by up to a quarter, or by 0.04 × 10²¹ V/m² where it is small.", "Where the asymmetry is near 1, Vzz's sign and axis say little."]}, "run_times": {"this_property": ["Our DFT code, r²SCAN single point with electric field gradients, 2 runs (21 atoms): 52 s (351 k-points) and 1.7 min (833 k-points) on 16 vCPUs (Intel Xeon).", "Our DFT code, r²SCAN single point (21 atoms, 351 k-points): 56 s on 16 vCPUs (Intel Xeon).", "Together these used 55 vCPU-minutes."]}}